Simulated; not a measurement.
{"material": "amorphous Ga₄₇Zn₂₇Al₁₄In₁₂ oxide", "family": "amorphous oxide semiconductors", "design": {"base": "Ga", "second": "Zn", "second_percent": 27, "third": "Al", "third_percent": 14, "fourth": "In", "fourth_percent": 12}, "nominal_atomic_percent": {"Al": 5.92, "Ga": 19.87, "In": 5.07, "O": 57.72, "Zn": 11.42}, "method": "One cell of this glass, which learned potentials quenched from the melt and DFT then relaxed. One cell's values scatter about the glass's. Springs kept the hot anions from pairing. So fast a quench leaves more disorder than a real glass has, and the composition may really crystallise or unmix. VASP then calculated the cells in r²SCAN+rVV10 at one k-point, without spin. A cell counts as relaxed if no force is over 0.15 eV/Å. A learned potential proposes how the ions follow a strain or a field, and directions in which it slides are pinned. That can leave one cell's modulus a fifth too high. The moduli are Voigt's averages, an upper bound. Neighbours are counted within 1.32 times the cation's usual distance to its three nearest anions, and their means are over the cations. The mean bond length averages each kind of bond's median. The formation energy is from the elements' crystals and molecules, whose runs had their own cutoff and k-meshes, with no correction. The electrons' responses are plain r²SCAN's. The spectrum is of independent electrons on a finer mesh, with the empty bands raised by HSE06's shift. Tauc's line is fitted where α is 30,000 to 200,000 per cm, and no gap is given where it ends well below the cells' lowest transitions. The index is at 633 nm, from ε∞ in a finite field, with that spectrum's dispersion.", "check_against_measurements": {"summary": "Against measurements on dense films and bulk glasses of oxides and oxynitrides, this method's mean error, and its root-mean-square error in a change, were: density 1% low and 5% (45 cases); Young's modulus 18% low and 21% (29 cases); index 1% high and 3% (34 cases); dielectric constant κ 3% low and 37% (76 cases); Tauc gap 13% low and 23% (31 cases, and 1 with no value). Over amorphous materials of all sorts, they were 1% high and 2% for 50 bond lengths, and 1% high and 13% for 53 coordination numbers. No formation energy or thermal conductivity was compared.", "properties": {"density": {"bar": "met", "least_change_taken_as_resolved": "12%"}, "Young's modulus": {"bar": "missed, with an error in a change of 21% (23% among films), against a bar of 11% and 64% for predicting no change", "least_change_taken_as_resolved": "26%"}, "refractive index": {"bar": "missed, with an error in a change of 4.1% among films, against a bar of 3.5% and 19% for predicting no change", "least_change_taken_as_resolved": "7%"}, "dielectric constant κ": {"bar": "missed, with an error in a change of 37% (45% among films), against a bar of 15% and 90% for predicting no change", "least_change_taken_as_resolved": "57%"}, "mean bond length": {"bar": "missed, with an error in a change of 2.7% among films, against a bar of 2% and 22% for predicting no change", "least_change_taken_as_resolved": "4%"}, "mean coordination number": {"bar": "missed, with an error in a change of 13% (15% among films), against a bar of 10% and 69% for predicting no change", "least_change_taken_as_resolved": "17%"}}}, "atoms_in_the_cell": {"Al": 6, "Ga": 21, "In": 5, "O": 60, "Zn": 12}, "density_g_per_cm3": 5.241, "youngs_modulus_gpa": 120.109, "mean_coordination": 4.727, "mean_bond_length_angstrom": 1.955, "formation_energy_ev_per_atom": -2.048, "static_dielectric_constant": 11.664, "refractive_index": 1.9, "bulk_modulus_gpa": 106.588, "shear_modulus_gpa": 45.767, "electronic_dielectric_constant": 3.495, "hse06_gap_between_levels_at_gamma_ev": 3.113, "failures": [], "structure_from_the_learned_potential": {"cubic_cell_side_angstrom": 10.797, "positions_angstrom": {"Al": [[4.933, 3.678, 7.319], [10.293, 9.359, 3.851], [6.222, 1.382, 0.245], [4.294, 6.352, 5.577], [9.03, 2.894, 0.591], [1.575, 3.908, 7.899]], "Ga": [[5.928, 0.656, 7.678], [9.717, 9.092, 1.041], [1.309, 2.554, 1.88], [4.305, 7.57, 10.203], [8.498, 0.631, 5.526], [2.267, 8.173, 4.235], [2.037, 5.037, 10.408], [2.088, 0.62, 3.826], [7.252, 4.74, 2.193], [5.257, 9.789, 4.641], [7.285, 4.583, 9.171], [0.504, 1.824, 9.693], [4.314, 1.409, 2.347], [7.53, 7.374, 4.372], [0.308, 5.674, 5.127], [8.28, 10.556, 9.471], [8.645, 6.061, 6.999], [2.228, 5.474, 2.609], [7.319, 6.88, 0.035], [5.137, 4.522, 3.958], [1.718, 9.624, 9.622]], "In": [[9.016, 2.432, 7.904], [9.954, 6.105, 1.989], [3.863, 8.892, 7.294], [5.143, 7.273, 2.514], [7.474, 10.635, 2.318]], "O": [[2.16, 1.563, 5.484], [5.527, 9.964, 6.485], [10.761, 2.433, 0.595], [6.611, 0.672, 9.48], [9.49, 10.281, 2.554], [2.542, 1.109, 1.982], [9.255, 2.348, 5.672], [7.854, 6.457, 2.722], [4.773, 2.416, 0.39], [2.917, 7.326, 2.628], [5.515, 2.152, 6.603], [4.398, 2.758, 3.72], [7.708, 1.832, 1.075], [7.407, 7.288, 6.299], [0.546, 5.299, 3.359], [6.901, 5.06, 0.27], [1.319, 9.722, 3.95], [2.892, 8.648, 10.697], [1.072, 6.041, 0.848], [5.674, 6.494, 4.375], [7.575, 6.465, 8.972], [4.12, 0.571, 8.378], [6.911, 3.743, 3.853], [4.052, 0.148, 3.883], [1.883, 8.99, 7.91], [6.404, 8.853, 3.481], [8.478, 9.094, 8.355], [1.841, 0.606, 9.876], [9.09, 7.26, 0.337], [7.07, 0.546, 4.337], [8.116, 9.775, 0.369], [5.069, 4.729, 5.941], [3.545, 6.792, 7.078], [8.004, 4.328, 7.333], [3.734, 5.842, 10.521], [1.076, 4.25, 6.06], [9.297, 5.5, 5.31], [0.146, 8.979, 10.394], [3.279, 5.272, 4.284], [5.574, 3.971, 8.903], [0.331, 2.62, 7.985], [5.163, 8.389, 8.829], [2.091, 3.269, 9.708], [5.599, 0.322, 1.551], [5.769, 7.716, 0.604], [9.2, 8.146, 4.549], [3.182, 3.341, 7.287], [10.12, 7.111, 7.514], [1.205, 7.247, 5.417], [9.943, 10.35, 5.432], [8.633, 3.438, 9.743], [1.383, 5.493, 8.667], [7.793, 0.775, 7.234], [3.929, 8.348, 5.04], [8.997, 4.201, 1.776], [2.459, 3.975, 1.577], [5.301, 5.089, 2.173], [0.686, 1.966, 3.493], [9.665, 0.926, 9.343], [10.791, 8.125, 2.327]], "Zn": [[3.129, 1.28, 7.007], [4.928, 4.389, 0.203], [5.91, 2.023, 4.722], [9.756, 7.769, 9.292], [1.579, 7.92, 1.105], [0.336, 2.467, 5.332], [9.436, 8.74, 6.496], [8.245, 3.918, 5.185], [2.843, 3.541, 5.233], [6.811, 8.099, 7.956], [3.433, 1.759, 9.898], [1.539, 7.029, 7.472]]}}, "structure_relaxed_by_dft": {"cubic_cell_side_angstrom": 10.772, "positions_angstrom": {"Al": [[4.915, 3.669, 7.305], [10.283, 9.338, 3.838], [6.205, 1.368, 0.252], [4.301, 6.344, 5.575], [9.01, 2.885, 0.6], [1.566, 3.91, 7.87]], "Ga": [[5.912, 0.648, 7.662], [9.699, 9.068, 1.039], [1.306, 2.559, 1.872], [4.304, 7.564, 10.177], [8.479, 0.619, 5.506], [2.268, 8.155, 4.223], [2.025, 5.025, 10.388], [2.085, 0.625, 3.816], [7.233, 4.72, 2.185], [5.267, 9.771, 4.625], [7.258, 4.55, 9.158], [0.508, 1.829, 9.665], [4.296, 1.407, 2.319], [7.525, 7.342, 4.365], [0.274, 5.674, 5.122], [8.264, 10.522, 9.438], [8.588, 6.051, 7.004], [2.232, 5.467, 2.611], [7.315, 6.866, 0.023], [5.123, 4.517, 3.956], [1.722, 9.613, 9.594]], "In": [[9.0, 2.42, 7.876], [9.934, 6.085, 1.991], [3.852, 8.885, 7.275], [5.134, 7.265, 2.503], [7.458, 10.59, 2.317]], "O": [[2.147, 1.562, 5.477], [5.54, 9.922, 6.476], [10.732, 2.432, 0.594], [6.594, 0.675, 9.462], [9.477, 10.271, 2.55], [2.521, 1.099, 1.96], [9.216, 2.343, 5.65], [7.837, 6.446, 2.699], [4.757, 2.402, 0.422], [2.923, 7.314, 2.613], [5.484, 2.14, 6.586], [4.356, 2.762, 3.71], [7.687, 1.828, 1.079], [7.361, 7.276, 6.281], [0.547, 5.272, 3.36], [6.881, 5.041, 0.265], [1.32, 9.702, 3.93], [2.898, 8.648, 10.681], [1.06, 6.033, 0.853], [5.666, 6.481, 4.359], [7.554, 6.435, 8.927], [4.102, 0.542, 8.359], [6.886, 3.715, 3.832], [4.047, 0.154, 3.878], [1.871, 8.97, 7.88], [6.406, 8.829, 3.456], [8.48, 9.056, 8.329], [1.848, 0.614, 9.864], [9.087, 7.231, 0.327], [7.036, 0.527, 4.327], [8.084, 9.738, 0.369], [5.086, 4.728, 5.942], [3.555, 6.778, 7.083], [7.966, 4.291, 7.308], [3.724, 5.836, 10.485], [1.056, 4.252, 6.05], [9.228, 5.506, 5.286], [0.153, 8.961, 10.367], [3.271, 5.276, 4.296], [5.545, 3.922, 8.901], [0.333, 2.614, 7.945], [5.156, 8.403, 8.81], [2.086, 3.262, 9.675], [5.588, 0.301, 1.548], [5.77, 7.702, 0.599], [9.189, 8.135, 4.546], [3.168, 3.344, 7.26], [10.101, 7.075, 7.489], [1.193, 7.244, 5.407], [9.949, 10.336, 5.42], [8.635, 3.431, 9.722], [1.355, 5.486, 8.653], [7.779, 0.76, 7.221], [3.931, 8.326, 5.035], [8.987, 4.187, 1.782], [2.475, 3.973, 1.564], [5.277, 5.087, 2.164], [0.679, 1.982, 3.49], [9.652, 0.918, 9.313], [10.769, 8.101, 2.335]], "Zn": [[3.112, 1.293, 7.004], [4.899, 4.38, 0.226], [5.867, 2.002, 4.703], [9.766, 7.728, 9.27], [1.575, 7.912, 1.1], [0.323, 2.459, 5.331], [9.455, 8.725, 6.49], [8.193, 3.911, 5.188], [2.819, 3.527, 5.2], [6.785, 8.11, 7.919], [3.435, 1.761, 9.876], [1.542, 7.004, 7.447]]}}, "run_times": ["melt and quench on the learned potential PET-MAD-S 1.6 (with VASP's single points, to correct its pressure), 6 runs (97 to 104 atoms): 3,021 to 4,215 s each on 16 vCPUs (AMD EPYC).", "r²SCAN+rVV10 relaxation in VASP, 6 runs (97 to 104 atoms): 628 to 4,594 s each on 16 vCPUs (AMD EPYC, Intel Xeon).", "r²SCAN response to a field in VASP, 4 runs (97 to 104 atoms): 1,901 to 5,683 s each on 16 vCPUs (AMD EPYC, Intel Xeon).", "r²SCAN+rVV10 force constants in VASP, 4 runs (97 to 104 atoms): 1,554 to 2,408 s each on 16 vCPUs (AMD EPYC, Intel Xeon).", "r²SCAN+rVV10 elastic constants in VASP, 6 runs (97 to 104 atoms): 1,630 to 5,323 s each on 16 vCPUs (AMD EPYC, Intel Xeon).", "HSE06 levels in VASP, 4 runs (97 to 104 atoms): 337 to 433 s each on 16 vCPUs (AMD EPYC, Intel Xeon).", "r²SCAN optical spectrum in VASP, 4 runs (97 to 104 atoms): 1,195 to 2,348 s each on 16 vCPUs (AMD EPYC, Intel Xeon)."]}